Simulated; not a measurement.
{"formula": "NiCu5", "space_group": "C2/m", "property": "optical response and colour of a metal", "method": {"name": "r²SCAN", "program": "dft", "known_error": "In our tests on 21 metals, its reflectance near 633 nm missed the measured one by 4 percentage points in the median, but by 19 to 28 in copper, TiN and AuAl₂, and in an earlier test by 38 in VN."}, "notes": ["The spectrum is that of independent particles, without local fields or spin–orbit coupling. The free electrons' damping isn't calculated, but taken as 0.1 eV. The transitions between bands are smeared by 0.1 eV, and their lifetimes, which would smooth peaks and dips, are left out.", "A reflectance is a flat surface's at normal incidence, and the colour is that of its mirror reflection in daylight. They and ε are means over polarisations. The film is free-standing and has that mean ε, and the sunlight is AM1.5G. The sphere is far smaller than the wavelength, and a value for a range is a mean over photon energy.", "r²SCAN puts the filled d bands of Cu too high, so any transitions from them begin too low, in a true metal by some tenths of an eV.", "The lowest plasmon is taken as the first energy at which ε₁ rises through zero with an ε₂ under 2, or under 5 if that zero is sharp. The strongest peak of energy loss can lie far higher. Over 8 eV ε₁ often grazes zero, so the plasmon can be many eV wide, and another zero could have counted. Its energy hasn't been tested against measurement."], "structure": {"cell": {"a": 4.343, "b": 7.549, "c": 4.348, "beta": 109.14}, "sites": [["Ni", "2a", 0, 0, 0], ["Cu", "2d", 0, 0.5, 0.5], ["Cu", "4g", 0, 0.3331, 0], ["Cu", "4h", 0, 0.1653, 0.5]], "relaxed_in": "r²SCAN", "starting_structure": "a calculated one from the Alexandria database"}, "values": {"unscreened_plasma_energy_of_free_electrons_eV": 6.93, "least_unscreened_plasma_energy_over_polarisations_eV": 6.88, "polarisation_of_plasmon_and_onset": "none, as they are those of the mean ε", "lowest_plasmon_eV": 10.55, "interband_onset_eV": null, "reflectance_percent": {"450 nm": 59, "550 nm": 65, "633 nm": 68, "650 nm": 68}, "permittivity_at_633_nm": {"ε1": -12, "ε2": 16}, "interband_ε2": {"0.5 eV": 23, "0.75 eV": 19, "1 eV": 22, "1.25 eV": 25, "1.5 eV": 23, "2 eV": 15, "3 eV": 9.0, "5 eV": 5.8}, "plasmonic_quality_−ε1/ε2_at_633_nm": 0.73, "colour_CIELAB": {"L*": 84, "a*": 0, "b*": 5, "C*": 5}, "sunlight_absorbed_by_an_opaque_piece_percent": 29, "daylight_through_a_10_nm_film_percent": 28, "width_of_hyperbolic_range_eV": 0.0, "absorption_of_a_small_sphere_in_water_um2_per_um3": {"400 to 700 nm": 20, "700 to 1350 nm": 4.2}, "mean_interband_ε2_from_800_to_2500_nm": 22}, "ground_state": {"method": "r²SCAN", "program": "dft", "energy_above_hull_meV_per_atom": 17, "magnetic_order": "none"}, "notes_on_the_results": {"notes": ["The free electrons' plasma energy is 6.93 eV (7.0 along b, 6.9 at 35° from c and 6.9 at 54° from a). The mean ε₁ first rises through zero at 4.67 eV, but with an ε₂ of 4.2 that is too damped to count as a plasmon. With such a loss a zero counts only if its width is under a fifth of its energy, and this one's width is 1.30 eV. The lowest zero that is sharp, or has little loss, is the plasmon at 10.55 eV.", "Up to 8 eV, the mean ε₂ of the transitions between bands has local peaks of 25 at 1.3 eV and 8.8 at 5.2 eV. It is already over 1 at 0.3 eV, the lowest energy that is looked at, so no onset is given. A clear window, in which it stays under 1 just above the plasmon, is looked for only where the plasmon lies under 5 eV.", "Between 0.5 and 5 eV, a small sphere of it in water absorbs with its most prominent peak at 4.36 eV, where its cross-section for each volume is 88 μm² per μm³ and ε is −1.7 + 4.5i. The sphere's plasmon needs ε₁ near −3.5 and a small ε₂."]}, "run_times": {"this_property": ["r²SCAN single point with independent-particle optics (6 atoms, 10×10×10 k-mesh, 87 bands, k·p interpolation between the k-points): 2.3 min on 4 vCPUs (AMD EPYC)."]}}